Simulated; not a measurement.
{"formula": "Cu3SbSe4", "space_group": "I-42m", "property": "the elastic constants, and the bulk, shear and Young's moduli", "method": {"name": "small strains, starting from the crystal as relaxed in rVV10", "program": "VASP 6.6.1", "run_in": "rVV10", "as_run": ["VASP strained the relaxed crystal, in rVV10."], "in_general": "The cell is strained slightly along each independent direction, its atoms are relaxed, and the elastic constants are read from the stresses, in the ground state's own method and magnetic order. The moduli are Hill's means for a dense polycrystal at 0 K. They say how a perfect crystal gives at first, and nothing of when it yields or breaks. Our DFT code, VASP or ABINIT gives the forces and stresses, and our own scripts fit the constants to them. Outside our DFT code they also relax the atoms, and they correct VASP's stress for its cutoff."}, "notes": ["VASP strained the relaxed crystal, in rVV10."], "structure": {"cell": {"a": 5.765, "c": 11.513}, "sites": [["Cu", "2a", 0, 0, 0], ["Cu", "4d", 0, 0.5, 0.25], ["Sb", "2b", 0, 0, 0.5], ["Se", "8i", 0.2306, 0.2306, 0.1349]], "relaxed_in": "rVV10", "starting_structure": "a measured one from the Crystallography Open Database"}, "values": {"bulk_modulus_in_GPa": 59, "shear_modulus_in_GPa": 18, "Young's_modulus_in_GPa": 49}, "notes_on_the_results": {"notes": ["Elastic constants in GPa (atoms relaxed under strains of about 2%, x along a and y in the plane of a and b): C₁₁ = 74.5, C₁₂ = 51.2, C₁₃ = 50.8, C₃₃ = 73.1, C₄₄ = 25.0, C₆₆ = 22.8.", "A polycrystal, by Hill's mean: bulk modulus 58.6 GPa, shear modulus 18.0 GPa, Young's modulus 49.0 GPa, Poisson's ratio 0.36."]}, "run_times": {"this_calculation": ["The learned potential PET-OMat, finite-difference Hessian to precondition DFT's relaxation, 4 runs (8 atoms): 8 s each on 4 vCPUs (Intel Xeon), summing to 32 s.", "VASP, rVV10 relaxation in a fixed cell for the elastic constants, 4 runs (8 atoms, 12×12×12 k-mesh): from 17 min to 40 min (both of those: 3 steps) on 16 vCPUs (AMD EPYC), summing to 1.8 h.", "Together these used 28 vCPU-hours."]}}